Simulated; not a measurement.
{"formula": "La3Co", "space_group": "Pnma", "property": "phonon-limited electrical resistivity", "method": {"name": "An attempt at harmonic phonons and their coupling to the electrons by linear response in r²SCAN, without spin–orbit coupling, and then at the Boltzmann equation, whose result our own script scales to the converged plasma energy", "program": "dft", "known_error": "In our tests it gave 0.35 to 1.6 times the measured resistivities of 37 compounds, and typically 0.85 times."}, "notes": ["The remaining notes are on the crystal's structure and ground state.", "r²SCAN puts the magnetic metals Cr, Fe and Co too low in energy beside many of their compounds, so one that has been made can seem unstable, most of all where that element is among its competing phases."], "caution": "Some of these results are doubtful; see the notes after them.", "values": {"resistivity_300K_microohm_cm": null}, "structure": {"cell": {"a": 7.027, "b": 10.043, "c": 6.788}, "sites": [["La", "4c", 0.0777, 0.25, 0.1294], ["La", "8d", 0.1451, 0.0681, 0.672], ["Co", "4c", 0.3658, 0.25, 0.9526]], "relaxed_in": "r²SCAN", "starting_structure": "a calculated one from the Materials Project"}, "ground_state": {"method": "r²SCAN", "program": "dft", "energy_above_hull_meV_per_atom": 29, "magnetic_order": "ferromagnetic"}, "notes_on_the_results": {"notes": ["No value is given. The ground state has moments, which a run in PBEsol didn't keep, and this calculation is of the crystal without them.", "Its Fermi surface has features that are too fine for the mesh. There were 2 runs, in which the phonons' mesh, the k-points and the Fermi surface's mesh stood for supercells of the following widths. At 12, 36 and 97 Å, the Fermi surface wasn't well resolved, and λ was 1.38. At 12, 36 and 145 Å, the same happened. No larger mesh was tried, by our limits on a calculation's memory and time. The run's numbers follow all the same. They may be far off.", "The DFT code relaxed the crystal again in r²SCAN, where its volume is 0.9% smaller and its cell's proportions change by 3%. Linear response gave its harmonic phonons and their coupling to the electrons, on a mesh that stands for a supercell 12 Å wide. The electrons' smearing of 0.4 eV, with which the phonons were calculated, can hide a weak charge-density wave. For the sums over the Fermi surface, the phonons and their coupling were interpolated onto a much denser mesh.", "By the Boltzmann equation, phonons give a perfect crystal 356 μΩ cm at 300 K, as the inverse of its mean conductivity. It is 311 along a, 538 along b and 297 along c.", "Carriers, in r²SCAN: a plasma energy of 1.82 eV, 1.16 states per eV per atom at the Fermi level, and a root mean square speed of 0.18 × 10⁶ m/s. The plasma energy is a root mean square over directions. It is 1.88 along a, 1.46 along b and 2.06 along c. The density of states is averaged over much less than 0.1 eV, and a mean over that range differs from it.", "Scattering: λ = 1.38, and λ_tr = 1.37 with each collision counted by how much it turns the current. Half of λ_tr comes from phonons under 7.8 meV. The lifetime, by Drude's formula, is 4.16 fs.", "In μΩ cm, the resistivity is 1207 λ_tr over the square of the plasma energy in eV, times 0.99 for how fully 300 K excites the phonons, and times 0.72 for the rest: the current favours the states that scatter least, and the bands change within kT of the Fermi level. With only the temperature and the phonons' excitation changed, as in Ziman's formula, it rises by 0.340% per K at 300 K, and falls to 80.1 μΩ cm at 77 K, where that formula errs high. Half of the resistivity at 77 K comes from phonons under 7.2 meV.", "The mean free path, weighted by the current, is 0.955 nm. That is so short that a real crystal's resistivity would begin to saturate, below this value. A square wire 8 nm wide along c, the best of three directions at right angles, would have 322 μΩ cm, if its walls scatter every electron diffusely. Wires in other directions may differ: in our two tests on cubic metals, they gave up to 7% more in NiAl, and about twice as much in ReO₃.", "By Drude's formula, the resistivity is scaled from the plasma energy on the Fermi surface's mesh to the converged one. The mean free path isn't scaled, and its change with the mesh isn't given. With an eighth of the points on the mesh for the Fermi surface, the resistivity comes out within 1%, and the wire's differs by under 1%. The density of states on the mesh for the Fermi surface is 13% above the converged one, so λ is probably about as much too high. The figure that is given for the states at the Fermi level is the converged one, and not the mesh's. These numbers are from the run at 12, 36 and 145 Å. At q = (0, 0.5, 0), q = (0, 0.5, 0.5), q = (0.5, 0, 0), q = (0.5, 0, 0.5), q = (0.5, 0.5, 0) and q = (0.5, 0.5, 0.5) in the reciprocal axes of the cell that is given, where a distortion would double the primitive cell, the phonons are merely interpolated, so an instability there could be missed.", "Its λ is over 1.3, and one so large is often overstated. In our test, three compounds with one got about two to four times the λ that measurements give. The resistivity rises with λ. Spin fluctuations are left out, and if they are strong here they would add to the resistivity.", "The remaining notes are on the crystal's structure and ground state.", "DFT often gives a metal weak moments that the real one lacks, so this one's may not be real."]}, "run_times": {"this_property": ["r²SCAN single point (16 atoms, 24 k-points): 24 s on 4 vCPUs (Intel Xeon).", "r²SCAN single point (16 atoms, 200 k-points): 13 s on 16 vCPUs (AMD EPYC).", "r²SCAN relaxation (16 atoms, 90 k-points, 9 steps): 53 s on 16 vCPUs (Intel Xeon).", "r²SCAN DFPT electron–phonon coupling with its ground state, Boltzmann resistivity and Eliashberg equations, 2 runs (16 atoms, 108 k-points, 4-point q-mesh): 2.1 h (6,912-point fine k- and q-mesh) and 2.8 h (2,048-point fine k- and q-mesh) on 60 vCPUs.", "Together these used 293 vCPU-hours."]}}